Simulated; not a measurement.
{"material": "MgGa₂ on O-terminated diamond(111)", "family": "contacts to diamond", "design": {"semiconductor": "diamond", "face": "(111)", "contact": "MgGa2", "termination": "O"}, "name": "MgGa₂ on O-terminated diamond(111)", "semiconductor": "diamond", "semiconductor_face": "(111)", "contact": "MgGa2", "contact_structure": "relaxed from COD 1523559", "contact_space_group": "P6_3/mmc", "spin": "none, so any magnetic order is left out", "terminating_element": "O", "segregated_element": null, "method": "Periodic cells of alternating semiconductor and contact, each with two interfaces and its own orientation of the contact, which takes the strain. The learned potential PET-MAD chose each cell's endings and arrangement. Our DFT code then relaxed all but the semiconductor's middle in r²SCAN (PAW, 480 eV). A barrier joins r²SCAN's Fermi level to the bulk's HSE06 band edges through the electrostatic potential in that middle, with spin–orbit coupling in the valence edge. It and the interface energy are means of the cell's two interfaces. The interface energy is against the bulk semiconductor and the strained contact, whose strain energy is the learned potential's, at the chemical potentials given, which are in the middle of any range that is left free, and against the pure element for any added atoms. That with no reservoir has each cell at the potentials that favour it least, of those that the two crystals allow. A relaxation has settled once its forces are under 0.12 eV/Å and the next step promises under 0.03 eV, or once they are under 0.35 eV/Å and two steps have gained under 0.03 eV.", "check_against_measurements": {"summary": "This method failed its comparison with measurements on such contacts. Against published hole barriers of 38 contacts on bare or terminated diamond, it was 0.62 eV off (root mean square), and 0.31 eV too high on average. The difference between two contacts or terminations was 0.66 eV off, which ties with the 0.67 eV of predicting none. Compounds and interface energies are unchecked. That comparison came before terminated faces were made to keep their order, and a rerun of most of those cases was no better. The calculated gap is 5.30 eV, against a measured 5.47 (as quoted by Baumann and Nemanich, Journal of Applied Physics 83, 2072, 1998). So these values are this method's, and aren't known to be a real contact's.", "properties": {}}, "notes": ["with one cell, the barrier is that of the arrangement found, and another search could give a different one", "the interface energy includes the added atoms' binding, against their own gas or crystal, so it can be negative", "every interface is clean and at 0 K; the search lets the outer 3 to 4 Å of each crystal mix, which for a reactive metal can take up most or all of the contact, as that may be only 11 Å thick", "the search is short and can miss the lowest arrangement, and the barriers have no image lowering or band bending", "the k-mesh is shifted to leave out the zone's centre, so states at a band's very edge aren't sampled; a negative barrier means that the Fermi level lies in the band, and its size is rough", "VASP supplied the band edges' small steps from the k-mesh to the true extrema, and the spin–orbit shift", "each face has one terminating atom for each of its outer atoms, and the search favoured arrangements that keep that layer on it under the contact"], "electron_barrier_eV": 4.08, "hole_barrier_eV": 1.22, "hse06_band_gap_eV": 5.3, "interface_energy_J_per_m2": -4.82, "interface_energy_with_no_reservoir_J_per_m2": -4.8, "values_are": "means over the cells", "cells_without_a_result": 0, "barrier_standard_error_eV": 0.52, "barrier_standard_error_is": "from the 0.52 eV by which such a contact's cells usually scatter", "chemical_potentials_against_the_elements_eV": {"C": 0.0, "Mg": -0.22, "Ga": -0.11}, "cells": [{"contact_face": "(0001)", "contact_strains_percent": [1.9, 1.9], "area_angstrom2": 32.9, "formula": "C132Ga19Mg10O12", "electron_barrier_eV": 4.08, "hole_barrier_eV": 1.22, "interface_energy_J_per_m2": -4.82, "rough_electron_barriers_at_the_semiconductors_upper_and_lower_faces_from_the_field_in_its_middle_eV": [4.14, 4.01], "k_mesh": [6, 4, 1], "largest_force_eV_per_angstrom": 0.344, "relaxation_settled": true, "thickest_mixed_layer_angstrom": 0.0, "contact_atoms": 29, "contact_atoms_over_3.6_angstrom_from_the_semiconductors": 22, "structure_from_the_learned_potential": {"lattice_angstrom": [[0.0, 4.361, 0.0], [-7.553, 0.0, 0.0], [1.411, -1.07, 41.426]], "species": ["Ga", "Ga", "Mg", "Mg", "Ga", "Ga", "O", "O", "O", "O", "O", "O", "C", "C", "C", "C", "C", "C", "C", "C", "C", "C", "C", "C", "C", "C", "C", "C", "C", "C", "C", "C", "C", "C", "C", "C", "C", "C", "C", "C", "C", "C", "C", "C", "C", "C", "C", "C", "C", "C", "C", "C", "C", "C", "C", "C", "C", "C", "C", "C", "C", "C", "C", "C", "C", "C", "C", "C", "C", "C", "C", "C", "C", "C", "C", "C", "C", "C", "C", "C", "C", "C", "C", "C", "C", "C", "C", "C", "C", "C", "C", "C", "C", "C", "C", "C", "C", "C", "C", "C", "C", "C", "C", "C", "C", "C", "C", "C", "C", "C", "C", "C", "C", "C", "C", "C", "C", "C", "C", "C", "C", "C", "C", "C", "C", "C", "C", "C", "C", "C", "C", "C", "C", "C", "C", "C", "C", "C", "C", "C", "C", "C", "C", "C", "O", "O", "O", "O", "O", "O", "Ga", "Mg", "Mg", "Ga", "Ga", "Ga", "Ga", "Mg", "Mg", "Ga", "Ga", "Ga", "Ga", "Mg", "Mg", "Ga", "Ga", "Ga", "Ga", "Mg", "Mg", "Ga", "Ga"], "cartesian_positions_angstrom": [[-4.903, 2.358, -15.291], [-1.131, 4.152, -15.289], [-6.495, 0.869, -13.202], [-2.7, 1.308, -13.188], [-4.93, 2.982, -12.929], [-1.157, 3.549, -12.917], [-5.037, 0.147, -11.982], [-1.254, 2.026, -11.967], [-6.332, 2.254, -11.949], [-2.552, 4.284, -11.929], [-3.717, 2.172, -11.892], [-7.495, 0.005, -11.89], [-5.039, 0.03, -10.551], [-6.295, 2.198, -10.544], [-1.264, 2.153, -10.54], [-2.517, 4.344, -10.526], [-3.764, 2.179, -10.508], [-7.546, 4.36, -10.508], [-5.031, 2.918, -10.027], [-6.294, 0.738, -10.014], [-3.774, 0.723, -10.012], [-7.556, 2.902, -10.015], [-1.257, 0.716, -10.005], [-2.512, 2.901, -10.0], [-5.035, 2.917, -8.482], [-6.286, 0.729, -8.476], [-3.773, 0.722, -8.473], [-7.557, 2.899, -8.475], [-2.508, 2.902, -8.467], [-1.256, 0.726, -8.467], [-5.032, 1.458, -7.963], [-6.295, 3.634, -7.962], [-3.772, 3.631, -7.958], [-7.545, 1.45, -7.953], [-2.514, 1.45, -7.953], [-1.255, 3.633, -7.952], [-5.032, 1.454, -6.422], [-3.773, 3.631, -6.419], [-6.292, 3.635, -6.42], [-2.516, 1.453, -6.417], [0.002, 1.452, -6.416], [-1.258, 3.632, -6.414], [-6.29, 2.179, -5.908], [-5.031, -0.001, -5.908], [-3.774, 2.178, -5.904], [-2.517, 4.361, -5.904], [-7.551, 4.359, -5.904], [-1.256, 2.178, -5.901], [-5.038, 0.001, -4.368], [-3.773, 2.18, -4.365], [-6.289, 2.183, -4.366], [-7.552, 4.359, -4.364], [-2.521, 4.362, -4.364], [-1.257, 2.18, -4.361], [-3.78, 0.727, -3.851], [-5.03, 2.908, -3.853], [-1.259, 0.724, -3.85], [-2.516, 2.908, -3.851], [-6.294, 0.729, -3.852], [-7.549, 2.905, -3.851], [-3.777, 0.727, -2.313], [-5.036, 2.907, -2.313], [-1.259, 0.727, -2.313], [-2.518, 2.907, -2.313], [-6.294, 0.727, -2.313], [-7.553, 2.907, -2.313], [-2.518, 1.454, -1.799], [-3.777, 3.634, -1.799], [0.0, 1.454, -1.799], [-1.259, 3.634, -1.799], [-5.036, 1.454, -1.799], [-6.294, 3.634, -1.799], [-2.518, 1.454, -0.257], [-3.777, 3.634, -0.257], [0.0, 1.454, -0.257], [-1.259, 3.634, -0.257], [-5.036, 1.454, -0.257], [-6.294, 3.634, -0.257], [-1.259, 2.18, 0.257], [-2.518, 4.361, 0.257], [-6.294, 2.18, 0.257], [0.0, 4.361, 0.257], [-3.777, 2.18, 0.257], [-5.036, 4.361, 0.257], [-1.259, 2.18, 1.799], [-2.518, 4.361, 1.799], [-6.294, 2.18, 1.799], [0.0, 4.361, 1.799], [-3.777, 2.18, 1.799], [-5.036, 4.361, 1.799], [0.0, 2.907, 2.313], [-1.259, 0.727, 2.313], [-5.036, 2.907, 2.313], [-6.294, 0.727, 2.313], [-2.518, 2.907, 2.313], [-3.777, 0.727, 2.313], [0.003, 2.903, 3.851], [-1.26, 0.722, 3.851], [-5.037, 2.905, 3.849], [-6.297, 0.728, 3.852], [-2.519, 2.909, 3.852], [-3.775, 0.725, 3.85], [-1.256, 3.629, 4.362], [-2.516, 1.454, 4.361], [-6.293, 3.634, 4.36], [-7.557, 1.451, 4.367], [-5.034, 1.452, 4.36], [-3.78, 3.633, 4.36], [-6.297, 3.633, 5.899], [-2.517, 1.448, 5.904], [-5.037, 1.454, 5.9], [-1.259, 3.628, 5.904], [-3.775, 3.632, 5.898], [-0.0, 1.452, 5.908], [-6.296, 2.182, 6.42], [-5.035, -0.0, 6.41], [-3.775, 2.18, 6.416], [-0.002, 4.356, 6.419], [-1.259, 2.176, 6.424], [-2.517, 4.354, 6.419], [-6.296, 2.176, 7.955], [-5.038, -0.001, 7.944], [-3.778, 2.178, 7.952], [-7.554, 4.356, 7.958], [-1.26, 2.172, 7.966], [-2.517, 4.352, 7.956], [-5.037, 2.91, 8.46], [-3.78, 0.724, 8.468], [-1.259, 0.713, 8.479], [-2.519, 2.899, 8.48], [-6.292, 0.725, 8.469], [-0.001, 2.901, 8.482], [-5.032, 2.921, 9.976], [-3.778, 0.727, 9.993], [-6.294, 0.726, 9.993], [-1.258, 0.699, 10.008], [-2.525, 2.902, 10.016], [0.002, 2.894, 10.027], [-6.283, 3.643, 10.506], [-3.781, 3.643, 10.534], [-7.552, 1.425, 10.542], [-5.033, 1.489, 10.539], [-1.269, 3.606, 10.557], [-2.515, 1.426, 10.558], [-3.8, 3.666, 11.892], [-5.039, 1.6, 11.877], [-6.246, 3.68, 11.889], [-2.512, 1.332, 11.89], [-7.544, 1.313, 11.915], [-1.31, 3.586, 11.96], [-7.469, 2.821, 12.893], [-5.0, 0.188, 13.027], [-2.705, 2.742, 13.054], [-7.384, 3.088, 15.265], [-3.515, 1.042, 15.347], [-4.826, 3.245, 15.763], [-1.035, 0.885, 15.914], [-6.071, 1.125, 17.118], [-2.3, 3.076, 17.142], [-4.815, 3.393, 18.588], [-1.052, 0.88, 18.607], [-7.335, 3.04, 19.33], [-3.567, 1.253, 19.346], [-6.103, 0.854, 20.665], [-2.298, 3.464, 20.662], [-7.33, 3.028, 22.018], [-3.573, 1.311, 22.014], [-4.827, 3.501, 22.794], [-1.046, 0.846, 22.786], [-6.033, 1.297, 24.155], [-2.264, 3.05, 24.125], [-4.765, 3.471, 25.455], [-0.992, 0.891, 25.449]]}, "structure_relaxed_in_r2scan": {"lattice_angstrom": [[0.0, 4.361, 0.0], [-7.553, 0.0, 0.0], [1.376, -1.167, 41.635]], "species": ["Ga", "Ga", "Mg", "Mg", "Ga", "Ga", "O", "O", "O", "O", "O", "O", "C", "C", "C", "C", "C", "C", "C", "C", "C", "C", "C", "C", "C", "C", "C", "C", "C", "C", "C", "C", "C", "C", "C", "C", "C", "C", "C", "C", "C", "C", "C", "C", "C", "C", "C", "C", "C", "C", "C", "C", "C", "C", "C", "C", "C", "C", "C", "C", "C", "C", "C", "C", "C", "C", "C", "C", "C", "C", "C", "C", "C", "C", "C", "C", "C", "C", "C", "C", "C", "C", "C", "C", "C", "C", "C", "C", "C", "C", "C", "C", "C", "C", "C", "C", "C", "C", "C", "C", "C", "C", "C", "C", "C", "C", "C", "C", "C", "C", "C", "C", "C", "C", "C", "C", "C", "C", "C", "C", "C", "C", "C", "C", "C", "C", "C", "C", "C", "C", "C", "C", "C", "C", "C", "C", "C", "C", "C", "C", "C", "C", "C", "C", "O", "O", "O", "O", "O", "O", "Ga", "Mg", "Mg", "Ga", "Ga", "Ga", "Ga", "Mg", "Mg", "Ga", "Ga", "Ga", "Ga", "Mg", "Mg", "Ga", "Ga", "Ga", "Ga", "Mg", "Mg", "Ga", "Ga"], "cartesian_positions_angstrom": [[-4.902, 2.351, -15.318], [-1.125, 4.206, -15.311], [-6.499, 0.868, -13.194], [-2.719, 1.317, -13.184], [-4.934, 2.982, -12.958], [-1.162, 3.56, -12.945], [-5.038, 0.136, -11.991], [-1.259, 2.043, -11.977], [-6.335, 2.262, -11.949], [-2.554, 4.291, -11.935], [-3.737, 2.177, -11.892], [-7.507, 0.006, -11.889], [-5.036, 0.024, -10.562], [-6.294, 2.201, -10.548], [-1.259, 2.158, -10.552], [-2.521, 4.348, -10.537], [-3.774, 2.185, -10.517], [-7.546, 4.359, -10.513], [-5.035, 2.921, -10.033], [-6.29, 0.738, -10.027], [-3.778, 0.729, -10.021], [-7.555, 2.903, -10.024], [-1.259, 0.72, -10.017], [-2.513, 2.901, -10.015], [-5.038, 2.92, -8.486], [-6.283, 0.734, -8.483], [-3.778, 0.719, -8.48], [-7.557, 2.9, -8.48], [-2.507, 2.901, -8.478], [-1.265, 0.73, -8.477], [-5.028, 1.463, -7.968], [-6.297, 3.638, -7.968], [-3.771, 3.63, -7.969], [-7.551, 1.448, -7.967], [-2.523, 1.451, -7.962], [-1.256, 3.637, -7.964], [-5.03, 1.455, -6.425], [-3.775, 3.638, -6.429], [-6.295, 3.629, -6.423], [-2.52, 1.452, -6.423], [-0.002, 1.454, -6.424], [-1.26, 3.632, -6.424], [-6.292, 2.174, -5.91], [-5.036, -0.001, -5.913], [-3.774, 2.186, -5.911], [-2.517, 4.361, -5.908], [-7.553, 4.36, -5.914], [-1.262, 2.178, -5.908], [-5.037, -0.003, -4.37], [-3.778, 2.178, -4.37], [-6.295, 2.182, -4.367], [-7.552, 4.363, -4.372], [-2.519, 4.36, -4.366], [-1.26, 2.183, -4.368], [-3.78, 0.726, -3.854], [-5.035, 2.906, -3.854], [-1.258, 0.729, -3.855], [-2.521, 2.906, -3.854], [-6.294, 0.728, -3.855], [-7.554, 2.909, -3.854], [-3.777, 0.727, -2.313], [-5.036, 2.907, -2.313], [-1.259, 0.727, -2.313], [-2.518, 2.907, -2.313], [-6.294, 0.727, -2.313], [-7.553, 2.907, -2.313], [-2.518, 1.454, -1.799], [-3.777, 3.634, -1.799], [0.0, 1.454, -1.799], [-1.259, 3.634, -1.799], [-5.036, 1.454, -1.799], [-6.294, 3.634, -1.799], [-2.518, 1.454, -0.257], [-3.777, 3.634, -0.257], [0.0, 1.454, -0.257], [-1.259, 3.634, -0.257], [-5.036, 1.454, -0.257], [-6.294, 3.634, -0.257], [-1.259, 2.18, 0.257], [-2.518, 4.361, 0.257], [-6.294, 2.18, 0.257], [0.0, 4.361, 0.257], [-3.777, 2.18, 0.257], [-5.036, 4.361, 0.257], [-1.259, 2.18, 1.799], [-2.518, 4.361, 1.799], [-6.294, 2.18, 1.799], [0.0, 4.361, 1.799], [-3.777, 2.18, 1.799], [-5.036, 4.361, 1.799], [0.0, 2.907, 2.313], [-1.259, 0.727, 2.313], [-5.036, 2.907, 2.313], [-6.294, 0.727, 2.313], [-2.518, 2.907, 2.313], [-3.777, 0.727, 2.313], [0.0, 2.908, 3.857], [-1.261, 0.728, 3.854], [-5.035, 2.902, 3.854], [-6.296, 0.725, 3.853], [-2.52, 2.914, 3.858], [-3.774, 0.733, 3.854], [-1.258, 3.637, 4.375], [-2.516, 1.459, 4.373], [-6.292, 3.634, 4.37], [-7.554, 1.452, 4.369], [-5.038, 1.45, 4.371], [-3.782, 3.641, 4.37], [-6.296, 3.643, 5.911], [-2.519, 1.452, 5.916], [-5.037, 1.46, 5.912], [-1.259, 3.634, 5.919], [-3.777, 3.636, 5.911], [0.0, 1.458, 5.912], [-6.297, 2.19, 6.427], [-5.035, 0.006, 6.428], [-3.775, 2.183, 6.432], [-0.002, 4.366, 6.434], [-1.26, 2.178, 6.433], [-2.519, 4.359, 6.435], [-6.296, 2.189, 7.967], [-5.039, 0.01, 7.964], [-3.774, 2.182, 7.97], [-7.555, 4.359, 7.977], [-1.265, 2.18, 7.978], [-2.516, 4.364, 7.975], [-5.031, 2.918, 8.48], [-3.778, 0.728, 8.488], [-1.258, 0.722, 8.502], [-2.522, 2.91, 8.498], [-6.296, 0.738, 8.49], [-0.005, 2.904, 8.499], [-5.035, 2.925, 10.002], [-3.782, 0.74, 10.01], [-6.294, 0.737, 10.019], [-1.26, 0.715, 10.04], [-2.523, 2.91, 10.033], [-0.0, 2.908, 10.042], [-6.286, 3.648, 10.543], [-3.772, 3.649, 10.562], [-7.552, 1.445, 10.581], [-5.024, 1.49, 10.577], [-1.266, 3.615, 10.589], [-2.514, 1.438, 10.589], [-3.8, 3.678, 11.913], [-5.03, 1.591, 11.904], [-6.241, 3.684, 11.915], [-2.528, 1.351, 11.908], [-7.55, 1.338, 11.943], [-1.305, 3.589, 11.979], [-7.458, 2.837, 12.954], [-5.02, 0.197, 13.091], [-2.7, 2.745, 13.118], [-7.379, 3.08, 15.35], [-3.522, 0.97, 15.321], [-4.812, 3.156, 15.826], [-1.066, 0.891, 15.959], [-6.07, 1.013, 17.136], [-2.32, 3.08, 17.202], [-4.775, 3.243, 18.7], [-1.019, 0.915, 18.7], [-7.276, 3.072, 19.417], [-3.521, 1.08, 19.465], [-6.039, 0.877, 20.746], [-2.235, 3.293, 20.758], [-7.309, 3.068, 22.172], [-3.554, 1.135, 22.183], [-4.813, 3.354, 22.936], [-1.033, 0.869, 22.903], [-6.068, 1.193, 24.342], [-2.299, 3.03, 24.331], [-4.794, 3.368, 25.682], [-1.01, 0.858, 25.672]]}}], "run_times": ["structure search with the learned potential PET-MAD (173 atoms): 1,134 s on 16 vCPUs (AMD EPYC).", "r²SCAN relaxation in our DFT code (173 atoms): 233 s on 16 vCPUs (AMD EPYC).", "r²SCAN single point in our DFT code (173 atoms): 330 s on 16 vCPUs (AMD EPYC)."]}